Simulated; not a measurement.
{"material": "amorphous Al₀.₇Si₀.₃O₁.₂N₀.₃ on GaN", "family": "amorphous insulators on GaN and silicon carbide", "design": {"channel": "GaN", "host": "Al", "guest": "Si", "share": 0.3, "nitrogen": 0.2}, "what": "one periodic stack of amorphous Al₀.₇Si₀.₃O₁.₂N₀.₃ and GaN(0001), with two interfaces", "formula": "Al37Ga120H18N137O71Si16", "method": "Quenched from the melt with the learned potential PET-MAD, and partly relaxed in r²SCAN with the channel's inner planes held. The barriers use this stack's line-up, HSE06 edges for the channel, and dielectric-dependent PBE0 edges for the vibrating glass. The channel is two mirrored halves, whose backs are capped with hydrogen and face each other across a gap.", "check_against_measurements": {"summary": "Barriers for holes were compared with 18 photoemission values from three groups, mostly of simple oxides on GaN. A change of insulator within one group's values was 0.63 eV off, against 1.03 eV for predicting no change, but among the metal oxides alone it was hardly better than predicting no change. Barriers for electrons failed the same check (1.6 eV off, no better than no change), and oxynitrides, the interface's own dipole and the other properties are unchecked.", "properties": {"barrier for holes": {"bar": "missed, with an error in a change of 0.63 eV, where 0.5 was allowed and predicting no change gives 1.03", "least_change_taken_as_resolved": "0.65 eV"}}, "failed": {"barrier for electrons": "an error in a change of 1.63 eV, against a bar of 0.50 and 1.60 for predicting no change"}}, "known_limit": "Against 12 measured cases on GaN and SiC, ten of this method's conduction edges were within about 0.8 eV, as often high as low. MgO's was about 3 eV too low, and that of an oxide of Al and Ti 1.5 eV too high. So a change in the barrier for electrons between insulators was no better than predicting none.", "caveats": ["By our own rule, a cell is partly crystallised if its cations' strongest Bragg peak is over half a perfect crystal's. Glassy ones have 0.15 to 0.4 of it, and some lie between.", "The hybrid's gaps of these glasses can miss those of real films by about 2 eV either way. Silica's is 9.9 eV against a measured 8.9 (Afanas'ev and Stesmans, 2000), and MgO's barriers on GaN are 2.3 eV for holes and 0.1 for electrons, against a measured 1.2 and 2.8 (Supardan and colleagues, 2019)."], "against_photoemission": "This very pair wasn't compared. In the check's Al₂O₃ on GaN, the insulator's conduction edge over the channel's valence edge is 0.13 eV above the median of 3 series of measurements (whose values span 0.8 eV), and the barrier for holes is within 0.1 eV of the median of 2 series of measurements (whose values span 0.8 eV). Nitrogen moves the valence edge, and this design may miss by another amount.", "quench_ps": 13.8, "partly_crystallised": false, "strongest_bragg_peak_of_the_cations": 0.173, "barriers_ev": {"electrons": 2.397, "holes": 0.924}, "r2scan_gap_at_one_k_point_ev": 1.531, "largest_force_left_ev_angstrom": 0.061, "structure_from_learned_potential": {"lattice_angstrom": [[9.567, 5.524, 0.0], [-9.567, 5.524, 0.0], [0.0, 0.0, 46.204]], "sites_fractional": [["Ga", 0.0065, 0.496, 0.6077], ["Ga", 0.1523, 0.8251, 0.6061], ["Ga", 0.0017, 0.9995, 0.6064], ["Ga", 0.1673, 0.3322, 0.6066], ["Ga", 0.3377, 0.682, 0.6079], ["Ga", 0.3349, 0.1683, 0.6062], ["Ga", 0.5058, 0.5062, 0.6057], ["Ga", 0.6639, 0.8295, 0.6059], ["Ga", 0.4992, 0.9986, 0.6084], ["Ga", 0.6634, 0.3294, 0.6085], ["Ga", 0.8521, 0.6722, 0.611], ["Ga", 0.8344, 0.1684, 0.6066], ["N", 0.1655, 0.6637, 0.5918], ["N", 0.3288, 0.9963, 0.5951], ["N", 0.1679, 0.167, 0.5928], ["N", 0.3357, 0.5071, 0.5958], ["N", 0.5029, 0.8391, 0.5921], ["N", 0.5011, 0.3356, 0.5932], ["N", 0.676, 0.6664, 0.5933], ["N", 0.8332, 0.9998, 0.5947], ["N", 0.6648, 0.166, 0.5938], ["N", 0.8342, 0.4954, 0.5966], ["N", 0.9953, 0.8377, 0.5905], ["N", 0.0025, 0.3316, 0.5923], ["Ga", 0.1664, 0.666, 0.5507], ["Ga", 0.3325, 0.9987, 0.5518], ["Ga", 0.1665, 0.1662, 0.5507], ["Ga", 0.3336, 0.5017, 0.5518], ["Ga", 0.5, 0.8341, 0.5506], ["Ga", 0.5006, 0.3337, 0.5509], ["Ga", 0.6693, 0.667, 0.5514], ["Ga", 0.8335, 0.9998, 0.5514], ["Ga", 0.6661, 0.1665, 0.5514], ["Ga", 0.8336, 0.5002, 0.5524], ["Ga", 0.9987, 0.8332, 0.5499], ["Ga", 0.0004, 0.3337, 0.5507], ["N", 0.0, 0.5, 0.5372], ["N", 0.1667, 0.8333, 0.5372], ["N", 0.0, 0.0, 0.5372], ["N", 0.1667, 0.3333, 0.5372], ["N", 0.3333, 0.6667, 0.5372], ["N", 0.3333, 0.1667, 0.5372], ["N", 0.5, 0.5, 0.5372], ["N", 0.6667, 0.8333, 0.5372], ["N", 0.5, 0.0, 0.5372], ["N", 0.6667, 0.3333, 0.5372], ["N", 0.8333, 0.6667, 0.5372], ["N", 0.8333, 0.1667, 0.5372], ["Ga", 0.0, 0.5, 0.4948], ["Ga", 0.1667, 0.8333, 0.4948], ["Ga", 0.0, 0.0, 0.4948], ["Ga", 0.1667, 0.3333, 0.4948], ["Ga", 0.3333, 0.6667, 0.4948], ["Ga", 0.3333, 0.1667, 0.4948], ["Ga", 0.5, 0.5, 0.4948], ["Ga", 0.6667, 0.8333, 0.4948], ["Ga", 0.5, 0.0, 0.4948], ["Ga", 0.6667, 0.3333, 0.4948], ["Ga", 0.8333, 0.6667, 0.4948], ["Ga", 0.8333, 0.1667, 0.4948], ["N", 0.1667, 0.6667, 0.481], ["N", 0.3333, 1.0, 0.481], ["N", 0.1667, 0.1667, 0.481], ["N", 0.3333, 0.5, 0.481], ["N", 0.5, 0.8333, 0.481], ["N", 0.5, 0.3333, 0.481], ["N", 0.6667, 0.6667, 0.481], ["N", 0.8333, 1.0, 0.481], ["N", 0.6667, 0.1667, 0.481], ["N", 0.8333, 0.5, 0.481], ["N", 0.0, 0.8333, 0.481], ["N", 1.0, 0.3333, 0.481], ["Ga", 0.1667, 0.6667, 0.4386], ["Ga", 0.3333, 1.0, 0.4386], ["Ga", 0.1667, 0.1667, 0.4386], ["Ga", 0.3333, 0.5, 0.4386], ["Ga", 0.5, 0.8333, 0.4386], ["Ga", 0.5, 0.3333, 0.4386], ["Ga", 0.6667, 0.6667, 0.4386], ["Ga", 0.8333, 1.0, 0.4386], ["Ga", 0.6667, 0.1667, 0.4386], ["Ga", 0.8333, 0.5, 0.4386], ["Ga", 0.0, 0.8333, 0.4386], ["Ga", 1.0, 0.3333, 0.4386], ["N", 0.0, 0.5, 0.4248], ["N", 0.1667, 0.8333, 0.4248], ["N", 0.0, 0.0, 0.4248], ["N", 0.1667, 0.3333, 0.4248], ["N", 0.3333, 0.6667, 0.4248], ["N", 0.3333, 0.1667, 0.4248], ["N", 0.5, 0.5, 0.4248], ["N", 0.6667, 0.8333, 0.4248], ["N", 0.5, 0.0, 0.4248], ["N", 0.6667, 0.3333, 0.4248], ["N", 0.8333, 0.6667, 0.4248], ["N", 0.8333, 0.1667, 0.4248], ["Ga", 0.0, 0.5, 0.3824], ["Ga", 0.1667, 0.8333, 0.3824], ["Ga", 0.0, 0.0, 0.3824], ["Ga", 0.1667, 0.3333, 0.3824], ["Ga", 0.3333, 0.6667, 0.3824], ["Ga", 0.3333, 0.1667, 0.3824], ["Ga", 0.5, 0.5, 0.3824], ["Ga", 0.6667, 0.8333, 0.3824], ["Ga", 0.5, 0.0, 0.3824], ["Ga", 0.6667, 0.3333, 0.3824], ["Ga", 0.8333, 0.6667, 0.3824], ["Ga", 0.8333, 0.1667, 0.3824], ["N", 0.1667, 0.6667, 0.3686], ["N", 0.3333, 1.0, 0.3686], ["N", 0.1667, 0.1667, 0.3686], ["N", 0.3333, 0.5, 0.3686], ["N", 0.5, 0.8333, 0.3686], ["N", 0.5, 0.3333, 0.3686], ["N", 0.6667, 0.6667, 0.3686], ["N", 0.8333, 1.0, 0.3686], ["N", 0.6667, 0.1667, 0.3686], ["N", 0.8333, 0.5, 0.3686], ["N", 0.0, 0.8333, 0.3686], ["N", 1.0, 0.3333, 0.3686], ["H", 0.3333, 1.0, 0.3465], ["H", 0.1667, 0.1667, 0.3465], ["H", 0.3333, 0.5, 0.3465], ["H", 0.5, 0.8333, 0.3465], ["H", 0.6667, 0.6667, 0.3465], ["H", 0.6667, 0.1667, 0.3465], ["H", 0.8333, 0.5, 0.3465], ["H", 0.0, 0.8333, 0.3465], ["H", 1.0, 0.3333, 0.3465], ["Ga", 0.9965, 0.5171, 0.9968], ["Ga", 0.1649, 0.8344, 0.9975], ["Ga", 0.0008, 0.0031, 0.0038], ["Ga", 0.1823, 0.3469, 0.9986], ["Ga", 0.3462, 0.6744, 0.9998], ["Ga", 0.3255, 0.1657, 0.999], ["Ga", 0.5179, 0.5093, 0.002], ["Ga", 0.6699, 0.8392, 0.0046], ["Ga", 0.498, 0.0049, 0.0006], ["Ga", 0.6641, 0.3415, 0.0012], ["Ga", 0.8185, 0.6519, 0.9981], ["Ga", 0.8363, 0.1763, 0.0014], ["N", 0.1734, 0.6717, 0.0111], ["N", 0.3295, 0.0005, 0.0133], ["N", 0.1658, 0.1731, 0.0145], ["N", 0.3474, 0.5113, 0.0146], ["N", 0.5042, 0.8441, 0.0148], ["N", 0.4912, 0.3264, 0.0143], ["N", 0.6735, 0.681, 0.0178], ["N", 0.8362, 0.0099, 0.0149], ["N", 0.6663, 0.1718, 0.0132], ["N", 0.832, 0.4976, 0.0158], ["N", 0.9948, 0.8279, 0.0118], ["N", 0.0074, 0.3472, 0.0097], ["Ga", 0.1674, 0.6673, 0.055], ["Ga", 0.3323, 0.0001, 0.0558], ["Ga", 0.168, 0.1687, 0.0565], ["Ga", 0.3357, 0.5018, 0.0563], ["Ga", 0.4998, 0.8343, 0.0569], ["Ga", 0.4984, 0.3318, 0.0564], ["Ga", 0.6678, 0.6676, 0.058], ["Ga", 0.8337, 0.0011, 0.0573], ["Ga", 0.6662, 0.1674, 0.0562], ["Ga", 0.8335, 0.4999, 0.0568], ["Ga", 0.9986, 0.8306, 0.0553], ["Ga", 0.0023, 0.3368, 0.0549], ["N", 0.0, 0.5, 0.0701], ["N", 0.1667, 0.8333, 0.0701], ["N", 0.0, 0.0, 0.0701], ["N", 0.1667, 0.3333, 0.0701], ["N", 0.3333, 0.6667, 0.0701], ["N", 0.3333, 0.1667, 0.0701], ["N", 0.5, 0.5, 0.0701], ["N", 0.6667, 0.8333, 0.0701], ["N", 0.5, 0.0, 0.0701], ["N", 0.6667, 0.3333, 0.0701], ["N", 0.8333, 0.6667, 0.0701], ["N", 0.8333, 0.1667, 0.0701], ["Ga", 0.0, 0.5, 0.1124], ["Ga", 0.1667, 0.8333, 0.1124], ["Ga", 0.0, 0.0, 0.1124], ["Ga", 0.1667, 0.3333, 0.1124], ["Ga", 0.3333, 0.6667, 0.1124], ["Ga", 0.3333, 0.1667, 0.1124], ["Ga", 0.5, 0.5, 0.1124], ["Ga", 0.6667, 0.8333, 0.1124], ["Ga", 0.5, 0.0, 0.1124], ["Ga", 0.6667, 0.3333, 0.1124], ["Ga", 0.8333, 0.6667, 0.1124], ["Ga", 0.8333, 0.1667, 0.1124], ["N", 0.1667, 0.6667, 0.1263], ["N", 0.3333, 1.0, 0.1263], ["N", 0.1667, 0.1667, 0.1263], ["N", 0.3333, 0.5, 0.1263], ["N", 0.5, 0.8333, 0.1263], ["N", 0.5, 0.3333, 0.1263], ["N", 0.6667, 0.6667, 0.1263], ["N", 0.8333, 1.0, 0.1263], ["N", 0.6667, 0.1667, 0.1263], ["N", 0.8333, 0.5, 0.1263], ["N", 0.0, 0.8333, 0.1263], ["N", 1.0, 0.3333, 0.1263], ["Ga", 0.1667, 0.6667, 0.1686], ["Ga", 0.3333, 1.0, 0.1686], ["Ga", 0.1667, 0.1667, 0.1686], ["Ga", 0.3333, 0.5, 0.1686], ["Ga", 0.5, 0.8333, 0.1686], ["Ga", 0.5, 0.3333, 0.1686], ["Ga", 0.6667, 0.6667, 0.1686], ["Ga", 0.8333, 1.0, 0.1686], ["Ga", 0.6667, 0.1667, 0.1686], ["Ga", 0.8333, 0.5, 0.1686], ["Ga", 0.0, 0.8333, 0.1686], ["Ga", 1.0, 0.3333, 0.1686], ["N", 0.0, 0.5, 0.1825], ["N", 0.1667, 0.8333, 0.1825], ["N", 0.0, 0.0, 0.1825], ["N", 0.1667, 0.3333, 0.1825], ["N", 0.3333, 0.6667, 0.1825], ["N", 0.3333, 0.1667, 0.1825], ["N", 0.5, 0.5, 0.1825], ["N", 0.6667, 0.8333, 0.1825], ["N", 0.5, 0.0, 0.1825], ["N", 0.6667, 0.3333, 0.1825], ["N", 0.8333, 0.6667, 0.1825], ["N", 0.8333, 0.1667, 0.1825], ["Ga", 0.0, 0.5, 0.2248], ["Ga", 0.1667, 0.8333, 0.2248], ["Ga", 0.0, 0.0, 0.2248], ["Ga", 0.1667, 0.3333, 0.2248], ["Ga", 0.3333, 0.6667, 0.2248], ["Ga", 0.3333, 0.1667, 0.2248], ["Ga", 0.5, 0.5, 0.2248], ["Ga", 0.6667, 0.8333, 0.2248], ["Ga", 0.5, 0.0, 0.2248], ["Ga", 0.6667, 0.3333, 0.2248], ["Ga", 0.8333, 0.6667, 0.2248], ["Ga", 0.8333, 0.1667, 0.2248], ["N", 0.1667, 0.6667, 0.2387], ["N", 0.3333, 1.0, 0.2387], ["N", 0.1667, 0.1667, 0.2387], ["N", 0.3333, 0.5, 0.2387], ["N", 0.5, 0.8333, 0.2387], ["N", 0.5, 0.3333, 0.2387], ["N", 0.6667, 0.6667, 0.2387], ["N", 0.8333, 1.0, 0.2387], ["N", 0.6667, 0.1667, 0.2387], ["N", 0.8333, 0.5, 0.2387], ["N", 0.0, 0.8333, 0.2387], ["N", 1.0, 0.3333, 0.2387], ["H", 0.3333, 1.0, 0.2608], ["H", 0.1667, 0.1667, 0.2608], ["H", 0.3333, 0.5, 0.2608], ["H", 0.5, 0.8333, 0.2608], ["H", 0.6667, 0.6667, 0.2608], ["H", 0.6667, 0.1667, 0.2608], ["H", 0.8333, 0.5, 0.2608], ["H", 0.0, 0.8333, 0.2608], ["H", 1.0, 0.3333, 0.2608], ["O", 0.7357, 0.2202, 0.6923], ["Al", 0.5412, 0.0617, 0.7341], ["Al", 0.1623, 0.2852, 0.8922], ["Al", 0.3484, 0.0395, 0.8751], ["N", 0.1954, 0.8621, 0.8686], ["O", 0.9869, 0.9288, 0.8659], ["O", 0.7164, 0.8188, 0.8283], ["O", 0.7051, 0.4459, 0.7947], ["Al", 0.6192, 0.7085, 0.855], ["Al", 0.0609, 0.1889, 0.7199], ["O", 0.078, 0.4971, 0.647], ["O", 0.2848, 0.4555, 0.9048], ["N", 0.7678, 0.2613, 0.8044], ["O", 0.013, 0.2777, 0.8125], ["O", 0.5322, 0.6359, 0.9267], ["Al", 0.1716, 0.1506, 0.6619], ["N", 0.8687, 0.3589, 0.8582], ["O", 0.9886, 0.7908, 0.6997], ["N", 0.6566, 0.5352, 0.9737], ["O", 0.9865, 0.5145, 0.81], ["N", 0.1776, 0.1541, 0.6998], ["O", 0.6628, 0.3068, 0.9574], ["O", 0.9348, 0.6792, 0.7752], ["O", 0.4657, 0.8098, 0.6982], ["Si", 0.8446, 0.1781, 0.6784], ["O", 0.2046, 0.3289, 0.7406], ["Al", 0.6616, 0.1531, 0.9441], ["N", 0.5048, 0.5138, 0.8651], ["O", 0.2832, 0.1397, 0.9596], ["Al", 0.3477, 0.2072, 0.9234], ["O", 0.0707, 0.4657, 0.7578], ["N", 0.4879, 0.3873, 0.9263], ["Al", 0.3654, 0.2221, 0.7882], ["O", 0.7522, 0.5392, 0.9198], ["Si", 0.808, 0.0684, 0.7533], ["O", 0.1665, 0.0006, 0.8265], ["Al", 0.6678, 0.2224, 0.8712], ["N", 0.0275, 0.592, 0.8997], ["O", 0.1817, 0.1951, 0.7931], ["O", 0.9904, 0.0118, 0.9633], ["O", 0.17, 0.1538, 0.9131], ["Si", 0.013, 0.4567, 0.8784], ["O", 0.6922, 0.5165, 0.7382], ["O", 0.4408, 0.9564, 0.7609], ["O", 0.5294, 0.5101, 0.6479], ["O", 0.6157, 0.3058, 0.6487], ["Al", 0.5827, 0.1636, 0.6725], ["Al", 0.7559, 0.5984, 0.7704], ["O", 0.4904, 0.1834, 0.8004], ["O", 0.0357, 0.9903, 0.647], ["O", 0.0109, 0.308, 0.8955], ["Al", 0.1186, 0.9917, 0.9428], ["O", 0.5104, 0.0157, 0.6487], ["O", 0.3916, 0.3406, 0.8198], ["O", 0.6692, 0.9959, 0.7322], ["O", 0.4639, 0.0424, 0.6989], ["Al", 0.6554, 0.8829, 0.7018], ["Si", 0.6397, 0.4368, 0.9453], ["Al", 0.8893, 0.8745, 0.8962], ["O", 0.7605, 0.9931, 0.7847], ["O", 0.8555, 0.2127, 0.6446], ["O", 0.7771, 0.089, 0.8597], ["N", 0.0333, 0.7315, 0.6387], ["Al", 0.2034, 0.3288, 0.8179], ["Si", 0.5753, 0.3584, 0.7334], ["O", 0.1558, 0.2935, 0.6464], ["Si", 0.6397, 0.2679, 0.785], ["Al", 0.7838, 0.4145, 0.8286], ["Al", 0.9696, 0.8178, 0.6637], ["Al", 0.4863, 0.8752, 0.8861], ["Al", 0.9436, 0.6439, 0.928], ["O", 0.3394, 0.2027, 0.6464], ["O", 0.977, 0.8285, 0.9233], ["O", 0.2084, 0.7744, 0.6874], ["Al", 0.9632, 0.3968, 0.725], ["O", 0.8026, 0.1382, 0.9602], ["O", 0.3696, 0.2107, 0.8709], ["N", 0.5981, 0.6886, 0.6968], ["N", 0.9989, 0.2923, 0.6974], ["O", 0.5113, 0.0406, 0.8707], ["O", 0.8719, 0.0182, 0.9118], ["Al", 0.4907, 0.3466, 0.6633], ["O", 0.7191, 0.1923, 0.9079], ["O", 0.7933, 0.0131, 0.6824], ["O", 0.8714, 0.2396, 0.7533], ["N", 0.1819, 0.5778, 0.8608], ["O", 0.9303, 0.0507, 0.7395], ["N", 0.3253, 0.7923, 0.9076], ["Al", 0.1873, 0.5999, 0.8186], ["Al", 0.3214, 0.2776, 0.7213], ["Al", 0.2417, 0.4865, 0.7586], ["O", 0.6894, 0.8503, 0.9623], ["O", 0.2532, 0.4976, 0.7999], ["O", 0.9956, 0.5545, 0.7094], ["Al", 0.8403, 0.006, 0.9494], ["O", 0.9548, 0.597, 0.9642], ["O", 0.2551, 0.3895, 0.9625], ["Si", 0.0265, 0.6807, 0.8012], ["O", 0.2979, 0.5303, 0.6853], ["Si", 0.0732, 0.8717, 0.8484], ["N", 0.626, 0.2478, 0.748], ["O", 0.9492, 0.9326, 0.7954], ["Al", 0.855, 0.2127, 0.8323], ["O", 0.2292, 0.0223, 0.7741], ["O", 0.4759, 0.7333, 0.8653], ["O", 0.21, 0.3487, 0.856], ["O", 0.7082, 0.7232, 0.7769], ["O", 0.4087, 0.7159, 0.9611], ["O", 0.3565, 0.0569, 0.9143], ["N", 0.489, 0.3287, 0.7016], ["Si", 0.631, 0.6733, 0.6617], ["Si", 0.1866, 0.7181, 0.8849], ["Al", 0.391, 0.8827, 0.6751], ["N", 0.2017, 0.7537, 0.8009], ["Al", 0.1411, 0.6725, 0.6558], ["O", 0.3172, 0.7564, 0.6432], ["Al", 0.2706, 0.8785, 0.7697], ["O", 0.1613, 0.786, 0.7415], ["O", 0.7909, 0.7112, 0.6522], ["O", 0.4255, 0.3126, 0.7545], ["Al", 0.3773, 0.4733, 0.9365], ["Si", 0.1134, 0.0252, 0.7954], ["O", 0.3814, 0.611, 0.7388], ["N", 0.6304, 0.352, 0.8538], ["Si", 0.4762, 0.3518, 0.8507], ["O", 0.597, 0.7757, 0.6427], ["Al", 0.9477, 0.353, 0.7854], ["Al", 0.3387, 0.5385, 0.87], ["Si", 0.5469, 0.778, 0.9411], ["Al", 0.1361, 0.4069, 0.6703], ["Si", 0.0802, 0.7264, 0.7126], ["Al", 0.8445, 0.147, 0.8939], ["O", 0.499, 0.015, 0.9585], ["O", 0.9718, 0.7231, 0.8314], ["O", 0.1878, 0.8744, 0.9571], ["O", 0.5945, 0.9011, 0.9171], ["Al", 0.6098, 0.5579, 0.9004], ["Si", 0.4253, 0.6434, 0.7052], ["Al", 0.3405, 0.9147, 0.9361], ["Si", 0.7782, 0.8608, 0.7962], ["O", 0.7273, 0.7324, 0.8864]]}, "structure_after_r2scan": {"lattice_angstrom": [[9.567, 5.524, 0.0], [-9.567, 5.524, 0.0], [0.0, 0.0, 46.204]], "sites_fractional": [["Ga", 0.0055, 0.4933, 0.6076], ["Ga", 0.152, 0.8229, 0.6059], ["Ga", 0.0002, 0.9963, 0.6061], ["Ga", 0.1659, 0.3293, 0.6065], ["Ga", 0.3372, 0.6791, 0.6077], ["Ga", 0.3341, 0.1662, 0.6057], ["Ga", 0.5051, 0.503, 0.6055], ["Ga", 0.663, 0.8268, 0.6062], ["Ga", 0.4973, 0.9973, 0.6098], ["Ga", 0.6631, 0.3261, 0.6091], ["Ga", 0.8516, 0.6696, 0.6108], ["Ga", 0.8331, 0.1657, 0.6068], ["N", 0.1652, 0.6614, 0.5918], ["N", 0.3283, 0.9944, 0.595], ["N", 0.1666, 0.1644, 0.5926], ["N", 0.335, 0.5042, 0.5957], ["N", 0.5026, 0.8383, 0.5926], ["N", 0.5013, 0.3334, 0.5931], ["N", 0.6748, 0.6641, 0.5933], ["N", 0.832, 0.9972, 0.5947], ["N", 0.6634, 0.1629, 0.5941], ["N", 0.8335, 0.493, 0.5965], ["N", 0.9945, 0.8349, 0.5904], ["N", 0.0013, 0.3291, 0.5923], ["Ga", 0.1664, 0.6657, 0.5507], ["Ga", 0.3328, 0.9985, 0.5519], ["Ga", 0.1663, 0.166, 0.5507], ["Ga", 0.3334, 0.5014, 0.5518], ["Ga", 0.5001, 0.8346, 0.551], ["Ga", 0.5008, 0.3336, 0.5509], ["Ga", 0.6691, 0.6668, 0.5514], ["Ga", 0.8332, 0.9995, 0.5516], ["Ga", 0.6656, 0.1659, 0.5517], ["Ga", 0.8333, 0.4997, 0.5525], ["Ga", 0.9985, 0.833, 0.5499], ["Ga", 0.0002, 0.3334, 0.5507], ["N", 0.0, 0.5, 0.5372], ["N", 0.1667, 0.8333, 0.5372], ["N", 0.0, 0.0, 0.5372], ["N", 0.1667, 0.3333, 0.5372], ["N", 0.3333, 0.6667, 0.5372], ["N", 0.3333, 0.1667, 0.5372], ["N", 0.5, 0.5, 0.5372], ["N", 0.6667, 0.8333, 0.5372], ["N", 0.5, 0.0, 0.5372], ["N", 0.6667, 0.3333, 0.5372], ["N", 0.8333, 0.6667, 0.5372], ["N", 0.8333, 0.1667, 0.5372], ["Ga", 0.0, 0.5, 0.4948], ["Ga", 0.1667, 0.8333, 0.4948], ["Ga", 0.0, 0.0, 0.4948], ["Ga", 0.1667, 0.3333, 0.4948], ["Ga", 0.3333, 0.6667, 0.4948], ["Ga", 0.3333, 0.1667, 0.4948], ["Ga", 0.5, 0.5, 0.4948], ["Ga", 0.6667, 0.8333, 0.4948], ["Ga", 0.5, 0.0, 0.4948], ["Ga", 0.6667, 0.3333, 0.4948], ["Ga", 0.8333, 0.6667, 0.4948], ["Ga", 0.8333, 0.1667, 0.4948], ["N", 0.1667, 0.6667, 0.481], ["N", 0.3333, 1.0, 0.481], ["N", 0.1667, 0.1667, 0.481], ["N", 0.3333, 0.5, 0.481], ["N", 0.5, 0.8333, 0.481], ["N", 0.5, 0.3333, 0.481], ["N", 0.6667, 0.6667, 0.481], ["N", 0.8333, 1.0, 0.481], ["N", 0.6667, 0.1667, 0.481], ["N", 0.8333, 0.5, 0.481], ["N", 0.0, 0.8333, 0.481], ["N", 1.0, 0.3333, 0.481], ["Ga", 0.1667, 0.6667, 0.4386], ["Ga", 0.3333, 1.0, 0.4386], ["Ga", 0.1667, 0.1667, 0.4386], ["Ga", 0.3333, 0.5, 0.4386], ["Ga", 0.5, 0.8333, 0.4386], ["Ga", 0.5, 0.3333, 0.4386], ["Ga", 0.6667, 0.6667, 0.4386], ["Ga", 0.8333, 1.0, 0.4386], ["Ga", 0.6667, 0.1667, 0.4386], ["Ga", 0.8333, 0.5, 0.4386], ["Ga", 0.0, 0.8333, 0.4386], ["Ga", 1.0, 0.3333, 0.4386], ["N", 0.0, 0.5, 0.4248], ["N", 0.1667, 0.8333, 0.4248], ["N", 0.0, 0.0, 0.4248], ["N", 0.1667, 0.3333, 0.4248], ["N", 0.3333, 0.6667, 0.4248], ["N", 0.3333, 0.1667, 0.4248], ["N", 0.5, 0.5, 0.4248], ["N", 0.6667, 0.8333, 0.4248], ["N", 0.5, 0.0, 0.4248], ["N", 0.6667, 0.3333, 0.4248], ["N", 0.8333, 0.6667, 0.4248], ["N", 0.8333, 0.1667, 0.4248], ["Ga", 0.0, 0.5, 0.3824], ["Ga", 0.1667, 0.8333, 0.3824], ["Ga", 0.0, 0.0, 0.3824], ["Ga", 0.1667, 0.3333, 0.3824], ["Ga", 0.3333, 0.6667, 0.3824], ["Ga", 0.3333, 0.1667, 0.3824], ["Ga", 0.5, 0.5, 0.3824], ["Ga", 0.6667, 0.8333, 0.3824], ["Ga", 0.5, 0.0, 0.3824], ["Ga", 0.6667, 0.3333, 0.3824], ["Ga", 0.8333, 0.6667, 0.3824], ["Ga", 0.8333, 0.1667, 0.3824], ["N", 0.1667, 0.6667, 0.3686], ["N", 0.3333, 1.0, 0.3686], ["N", 0.1667, 0.1667, 0.3686], ["N", 0.3333, 0.5, 0.3686], ["N", 0.5, 0.8333, 0.3686], ["N", 0.5, 0.3333, 0.3686], ["N", 0.6667, 0.6667, 0.3686], ["N", 0.8333, 1.0, 0.3686], ["N", 0.6667, 0.1667, 0.3686], ["N", 0.8333, 0.5, 0.3686], ["N", 0.0, 0.8333, 0.3686], ["N", 1.0, 0.3333, 0.3686], ["H", 0.3333, 1.0, 0.3465], ["H", 0.1667, 0.1667, 0.3465], ["H", 0.3333, 0.5, 0.3465], ["H", 0.5, 0.8333, 0.3465], ["H", 0.6667, 0.6667, 0.3465], ["H", 0.6667, 0.1667, 0.3465], ["H", 0.8333, 0.5, 0.3465], ["H", 0.0, 0.8333, 0.3465], ["H", 1.0, 0.3333, 0.3465], ["Ga", 0.9958, 0.5137, 0.9968], ["Ga", 0.1647, 0.8315, 0.9975], ["Ga", 0.0003, 0.9995, 0.0034], ["Ga", 0.1809, 0.3436, 0.9987], ["Ga", 0.3449, 0.672, 0.9998], ["Ga", 0.324, 0.1621, 0.9978], ["Ga", 0.5163, 0.5044, 0.0018], ["Ga", 0.668, 0.8352, 0.0043], ["Ga", 0.4969, 0.0019, 0.0002], ["Ga", 0.6629, 0.3397, 0.0007], ["Ga", 0.818, 0.6469, 0.9976], ["Ga", 0.8351, 0.1723, 0.001], ["N", 0.1726, 0.6687, 0.0114], ["N", 0.3292, 0.9985, 0.0131], ["N", 0.1651, 0.1697, 0.0142], ["N", 0.3468, 0.509, 0.0144], ["N", 0.5037, 0.8416, 0.0149], ["N", 0.4892, 0.322, 0.0144], ["N", 0.6727, 0.6769, 0.0172], ["N", 0.8353, 0.0061, 0.0146], ["N", 0.6659, 0.1695, 0.013], ["N", 0.8315, 0.4945, 0.0159], ["N", 0.9945, 0.8248, 0.0118], ["N", 0.006, 0.3434, 0.0098], ["Ga", 0.1673, 0.667, 0.0549], ["Ga", 0.3324, 0.0002, 0.0555], ["Ga", 0.168, 0.1682, 0.0561], ["Ga", 0.3358, 0.5017, 0.0562], ["Ga", 0.4999, 0.8343, 0.0568], ["Ga", 0.4979, 0.3309, 0.0563], ["Ga", 0.6679, 0.6674, 0.0577], ["Ga", 0.8337, 0.0008, 0.057], ["Ga", 0.666, 0.1672, 0.0559], ["Ga", 0.8332, 0.4996, 0.0568], ["Ga", 0.9985, 0.83, 0.0552], ["Ga", 0.0019, 0.3363, 0.0547], ["N", 0.0, 0.5, 0.0701], ["N", 0.1667, 0.8333, 0.0701], ["N", 0.0, 0.0, 0.0701], ["N", 0.1667, 0.3333, 0.0701], ["N", 0.3333, 0.6667, 0.0701], ["N", 0.3333, 0.1667, 0.0701], ["N", 0.5, 0.5, 0.0701], ["N", 0.6667, 0.8333, 0.0701], ["N", 0.5, 0.0, 0.0701], ["N", 0.6667, 0.3333, 0.0701], ["N", 0.8333, 0.6667, 0.0701], ["N", 0.8333, 0.1667, 0.0701], ["Ga", 0.0, 0.5, 0.1124], ["Ga", 0.1667, 0.8333, 0.1124], ["Ga", 0.0, 0.0, 0.1124], ["Ga", 0.1667, 0.3333, 0.1124], ["Ga", 0.3333, 0.6667, 0.1124], ["Ga", 0.3333, 0.1667, 0.1124], ["Ga", 0.5, 0.5, 0.1124], ["Ga", 0.6667, 0.8333, 0.1124], ["Ga", 0.5, 0.0, 0.1124], ["Ga", 0.6667, 0.3333, 0.1124], ["Ga", 0.8333, 0.6667, 0.1124], ["Ga", 0.8333, 0.1667, 0.1124], ["N", 0.1667, 0.6667, 0.1263], ["N", 0.3333, 1.0, 0.1263], ["N", 0.1667, 0.1667, 0.1263], ["N", 0.3333, 0.5, 0.1263], ["N", 0.5, 0.8333, 0.1263], ["N", 0.5, 0.3333, 0.1263], ["N", 0.6667, 0.6667, 0.1263], ["N", 0.8333, 1.0, 0.1263], ["N", 0.6667, 0.1667, 0.1263], ["N", 0.8333, 0.5, 0.1263], ["N", 0.0, 0.8333, 0.1263], ["N", 1.0, 0.3333, 0.1263], ["Ga", 0.1667, 0.6667, 0.1686], ["Ga", 0.3333, 1.0, 0.1686], ["Ga", 0.1667, 0.1667, 0.1686], ["Ga", 0.3333, 0.5, 0.1686], ["Ga", 0.5, 0.8333, 0.1686], ["Ga", 0.5, 0.3333, 0.1686], ["Ga", 0.6667, 0.6667, 0.1686], ["Ga", 0.8333, 1.0, 0.1686], ["Ga", 0.6667, 0.1667, 0.1686], ["Ga", 0.8333, 0.5, 0.1686], ["Ga", 0.0, 0.8333, 0.1686], ["Ga", 1.0, 0.3333, 0.1686], ["N", 0.0, 0.5, 0.1825], ["N", 0.1667, 0.8333, 0.1825], ["N", 0.0, 0.0, 0.1825], ["N", 0.1667, 0.3333, 0.1825], ["N", 0.3333, 0.6667, 0.1825], ["N", 0.3333, 0.1667, 0.1825], ["N", 0.5, 0.5, 0.1825], ["N", 0.6667, 0.8333, 0.1825], ["N", 0.5, 0.0, 0.1825], ["N", 0.6667, 0.3333, 0.1825], ["N", 0.8333, 0.6667, 0.1825], ["N", 0.8333, 0.1667, 0.1825], ["Ga", 0.0, 0.5, 0.2248], ["Ga", 0.1667, 0.8333, 0.2248], ["Ga", 0.0, 0.0, 0.2248], ["Ga", 0.1667, 0.3333, 0.2248], ["Ga", 0.3333, 0.6667, 0.2248], ["Ga", 0.3333, 0.1667, 0.2248], ["Ga", 0.5, 0.5, 0.2248], ["Ga", 0.6667, 0.8333, 0.2248], ["Ga", 0.5, 0.0, 0.2248], ["Ga", 0.6667, 0.3333, 0.2248], ["Ga", 0.8333, 0.6667, 0.2248], ["Ga", 0.8333, 0.1667, 0.2248], ["N", 0.1667, 0.6667, 0.2387], ["N", 0.3333, 1.0, 0.2387], ["N", 0.1667, 0.1667, 0.2387], ["N", 0.3333, 0.5, 0.2387], ["N", 0.5, 0.8333, 0.2387], ["N", 0.5, 0.3333, 0.2387], ["N", 0.6667, 0.6667, 0.2387], ["N", 0.8333, 1.0, 0.2387], ["N", 0.6667, 0.1667, 0.2387], ["N", 0.8333, 0.5, 0.2387], ["N", 0.0, 0.8333, 0.2387], ["N", 1.0, 0.3333, 0.2387], ["H", 0.3333, 1.0, 0.2608], ["H", 0.1667, 0.1667, 0.2608], ["H", 0.3333, 0.5, 0.2608], ["H", 0.5, 0.8333, 0.2608], ["H", 0.6667, 0.6667, 0.2608], ["H", 0.6667, 0.1667, 0.2608], ["H", 0.8333, 0.5, 0.2608], ["H", 0.0, 0.8333, 0.2608], ["H", 1.0, 0.3333, 0.2608], ["O", 0.7296, 0.2108, 0.6924], ["Al", 0.5336, 0.0337, 0.736], ["Al", 0.1547, 0.2676, 0.892], ["Al", 0.3411, 0.0185, 0.875], ["N", 0.1863, 0.8422, 0.8682], ["O", 0.9743, 0.9055, 0.8654], ["O", 0.7116, 0.7925, 0.8271], ["O", 0.6981, 0.4212, 0.7943], ["Al", 0.613, 0.6906, 0.8547], ["Al", 0.0595, 0.1759, 0.7191], ["O", 0.0764, 0.4917, 0.6468], ["O", 0.2782, 0.4374, 0.9044], ["N", 0.7612, 0.2372, 0.8049], ["O", 0.0068, 0.256, 0.8128], ["O", 0.5229, 0.6212, 0.9278], ["Al", 0.1687, 0.1443, 0.6611], ["N", 0.8601, 0.3348, 0.8585], ["O", 0.9844, 0.7758, 0.6995], ["N", 0.6541, 0.5227, 0.9739], ["O", 0.9771, 0.4914, 0.8103], ["N", 0.1747, 0.1393, 0.6988], ["O", 0.6601, 0.2961, 0.9569], ["O", 0.9266, 0.6509, 0.7743], ["O", 0.4617, 0.7946, 0.6977], ["Si", 0.837, 0.168, 0.6783], ["O", 0.2056, 0.3125, 0.74], ["Al", 0.6582, 0.142, 0.9438], ["N", 0.4981, 0.4964, 0.8649], ["O", 0.2815, 0.1313, 0.9585], ["Al", 0.3457, 0.1918, 0.9208], ["O", 0.0665, 0.4444, 0.7582], ["N", 0.4841, 0.3741, 0.9258], ["Al", 0.3595, 0.1995, 0.7882], ["O", 0.7475, 0.5274, 0.9197], ["Si", 0.8064, 0.0493, 0.7528], ["O", 0.1568, 0.9825, 0.8268], ["Al", 0.6597, 0.2082, 0.8715], ["N", 0.0203, 0.5733, 0.8997], ["O", 0.1755, 0.175, 0.7926], ["O", 0.987, 0.9995, 0.963], ["O", 0.1642, 0.1363, 0.9125], ["Si", 0.005, 0.4367, 0.8785], ["O", 0.6834, 0.4897, 0.7375], ["O", 0.436, 0.9268, 0.7628], ["O", 0.5285, 0.5035, 0.6478], ["O", 0.6148, 0.2998, 0.6487], ["Al", 0.5675, 0.1604, 0.6763], ["Al", 0.7481, 0.5723, 0.7698], ["O", 0.4831, 0.1599, 0.8007], ["O", 0.0335, 0.9835, 0.6465], ["O", 0.004, 0.2896, 0.8958], ["Al", 0.1168, 0.9811, 0.942], ["O", 0.498, 0.0146, 0.6501], ["O", 0.3849, 0.3174, 0.82], ["O", 0.6659, 0.9761, 0.7323], ["O", 0.458, 0.0223, 0.7014], ["Al", 0.6511, 0.8692, 0.7011], ["Si", 0.6353, 0.4254, 0.945], ["Al", 0.8814, 0.8577, 0.8962], ["O", 0.7587, 0.9706, 0.7839], ["O", 0.8561, 0.207, 0.6447], ["O", 0.7763, 0.0628, 0.8596], ["N", 0.0346, 0.7284, 0.6385], ["Al", 0.1963, 0.3074, 0.8178], ["Si", 0.5717, 0.3297, 0.7333], ["O", 0.1513, 0.2863, 0.6461], ["Si", 0.633, 0.2431, 0.7855], ["Al", 0.7794, 0.3932, 0.8283], ["Al", 0.9692, 0.8114, 0.6639], ["Al", 0.4812, 0.858, 0.8853], ["Al", 0.9391, 0.6308, 0.9276], ["O", 0.3372, 0.1999, 0.6457], ["O", 0.9731, 0.8148, 0.923], ["O", 0.2042, 0.7593, 0.688], ["Al", 0.9582, 0.3801, 0.7256], ["O", 0.7994, 0.1274, 0.96], ["O", 0.3679, 0.1951, 0.8726], ["N", 0.5955, 0.6758, 0.6967], ["N", 0.9941, 0.2792, 0.6973], ["O", 0.5062, 0.0243, 0.8702], ["O", 0.8661, 0.002, 0.9119], ["Al", 0.49, 0.3398, 0.6627], ["O", 0.7127, 0.1758, 0.9076], ["O", 0.7854, 0.0024, 0.6816], ["O", 0.8661, 0.2197, 0.7533], ["N", 0.1738, 0.5576, 0.8607], ["O", 0.9293, 0.0354, 0.7383], ["N", 0.3197, 0.7755, 0.9069], ["Al", 0.1802, 0.5785, 0.8186], ["Al", 0.3185, 0.2533, 0.7208], ["Al", 0.2388, 0.468, 0.7585], ["O", 0.6839, 0.839, 0.9622], ["O", 0.2477, 0.4771, 0.7999], ["O", 0.9907, 0.5389, 0.7107], ["Al", 0.8365, 0.994, 0.9494], ["O", 0.9514, 0.5883, 0.9641], ["O", 0.2516, 0.3828, 0.9627], ["Si", 0.0177, 0.6575, 0.801], ["O", 0.2952, 0.5163, 0.6849], ["Si", 0.0633, 0.8507, 0.8481], ["N", 0.6209, 0.221, 0.7487], ["O", 0.9446, 0.9074, 0.7936], ["Al", 0.8483, 0.1885, 0.8327], ["O", 0.2264, 0.0027, 0.7747], ["O", 0.4688, 0.7152, 0.8645], ["O", 0.2045, 0.3286, 0.8559], ["O", 0.7024, 0.6992, 0.7755], ["O", 0.4035, 0.7176, 0.9611], ["O", 0.3495, 0.0369, 0.9141], ["N", 0.4886, 0.2934, 0.7004], ["Si", 0.6305, 0.666, 0.6616], ["Si", 0.1796, 0.699, 0.8846], ["Al", 0.3878, 0.873, 0.676], ["N", 0.1921, 0.7303, 0.8008], ["Al", 0.141, 0.6673, 0.6554], ["O", 0.317, 0.7506, 0.6433], ["Al", 0.2654, 0.8569, 0.7705], ["O", 0.1567, 0.7743, 0.7417], ["O", 0.7905, 0.7056, 0.6519], ["O", 0.4208, 0.2865, 0.7536], ["Al", 0.3703, 0.4556, 0.936], ["Si", 0.1079, 0.0053, 0.7951], ["O", 0.3761, 0.5957, 0.7386], ["N", 0.6257, 0.3361, 0.8533], ["Si", 0.4714, 0.3349, 0.851], ["O", 0.5967, 0.7693, 0.6429], ["Al", 0.941, 0.3299, 0.7857], ["Al", 0.3317, 0.5198, 0.8695], ["Si", 0.5401, 0.7663, 0.9409], ["Al", 0.1306, 0.398, 0.6703], ["Si", 0.0752, 0.7112, 0.713], ["Al", 0.8371, 0.1284, 0.8935], ["O", 0.4968, 0.0056, 0.9583], ["O", 0.9628, 0.7031, 0.8307], ["O", 0.186, 0.8642, 0.9571], ["O", 0.5891, 0.8864, 0.9164], ["Al", 0.6027, 0.543, 0.9004], ["Si", 0.4216, 0.6293, 0.7051], ["Al", 0.337, 0.8967, 0.9361], ["Si", 0.7734, 0.8363, 0.795], ["O", 0.7173, 0.7172, 0.8868]]}, "definitions": "The barrier for holes is the channel's valence edge less the insulator's, and that for electrons is the insulator's conduction edge less the channel's. By our own rule, the glass's valence edge passes over one filled level for every 20 anions, which in oxides usually puts it 0.2 to 0.7 eV under the highest, and with nitrogen can put it further. Its conduction edge passes over up to as many empty levels that are spread over fewer than ten atoms.", "run_times": ["r²SCAN and HSE06 on the channel's crystal (4 atoms): 11 s on 16 vCPUs (Intel Xeon).", "melt, quench and vibrations of the glass with PET-MAD, 6 runs (125 atoms): 2,406 to 3,298 s each on 4 vCPUs (AMD EPYC).", "r²SCAN relaxation of the glass in the DFT code, 6 runs (125 atoms): 117 to 375 s each on 16 vCPUs (AMD EPYC, Intel Xeon).", "levels of the glass in the DFT code, once with HSE06 and twice with dielectric-dependent PBE0, 6 runs (125 atoms): 243 to 320 s each on 16 vCPUs (AMD EPYC, Intel Xeon).", "melt and quench of the insulator on the channel with PET-MAD, 10 runs (309 atoms): 877 to 7,105 s each on 16 vCPUs (AMD EPYC, Intel Xeon).", "r²SCAN relaxation of the stack in the DFT code, 10 runs (399 atoms): 389 to 1,146 s each on 16 vCPUs (AMD EPYC, Intel Xeon)."]}